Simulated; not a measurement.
{"material": "amorphous SiO₂/largely crystalline HfO₂ with an oxide layer of 75% Ba and 25% Gd", "family": "dipole layers between amorphous silica and largely crystalline hafnia", "design": {"dopant": "Gd", "codopant": "Ba", "share": 75}, "added_cations_1e14_per_cm2": {"Ba": 5.44, "Gd": 1.81}, "method": "Learned potentials made this structure. NEP89 quenched the two films, and PET-MAD relaxed them, and then, with every mass set to 25 u, melted the middle of the stack at 5000 K, held it at 3200 K for 4.5 ps, cooled it to 1400 K in 9 ps and then to 100 K, and relaxed it. r²SCAN in VASP at 420 eV (PAW, Γ point, dipole correction) then relaxed it for up to 12 steps, towards 0.12 eV/Å. Atoms tagged 0 stayed where the potentials put them, and those tagged 2 moved as one body. A threshold shift is the vacuum step of a blank, which is the same stack with a layer of HfO₂, less this stack's. The learned potential is poor for open 4f shells, so it melted Y in place of Gd, and only the DFT relaxation tells the two apart. There Gd is trivalent, with its 4f electrons held in the core, so their levels are left out of the gap. Our DFT code has no PAW file of Eu, Gd or Yb with 4f in the core, so VASP calculated these cells. The undoped ones are our DFT code's.", "check_against_measurements": "This method missed its check: for six elements, differences between mean shifts were 0.32 V off, where 0.25 was allowed and predicting no change gives 0.44. That supports a large change's direction, and not its size. The other quantities are unchecked. No measured shift was compared for Ba. Measured with Gd alone, in other stacks: about −0.35 V from a cap of unknown dose, though +0.11 V without the gate's silicon overlayer (Caraveo-Frescas et al., Applied Physics Letters, 2012).", "limits": "There is no silicon channel, gate metal or fixed charge, and the layer was put at the interface by hand. The potentials have no explicit long-range electrostatics. PET-MAD's energies favour large dipoles more than r²SCAN's do, so it probably exaggerates differences between layers. The slab's free faces can set its gap. The melt's height is fixed by an assumed volume for each oxide, which the added thickness mostly repeats.", "note": "This is one small glass. Its step scatters from glass to glass by 0.6 to 1.2 V, depending on the layer, so only the mean of many is a prediction. A state's shares are of its weight inside VASP's PAW spheres, and another division would give other shares.", "zero_of_the_shifts": "The blank only adds HfO₂ to HfO₂, which should shift nothing, yet its vacuum step lies 0.26 ± 0.05 V from that of the stack with no layer, for an unknown cause. So the zero of these shifts is unsure by about that much, and those from the blank were mostly more negative than the measured ones.", "threshold_shift_of_all_cells_V": {"mean": -1.005, "standard_error": 0.079, "cells": 126, "mean_from_the_stack_with_no_layer": -0.74}, "r2SCAN": {"vacuum_step_hafnia_less_silica_eV": -1.629, "slab_gap_eV": 3.918, "highest_filled_state_shares": {"O": 0.98, "Si": 0.01, "Hf": 0.0, "Ba": 0.01, "Gd": 0.0}, "lowest_empty_state_shares": {"O": 0.14, "Si": 0.0, "Hf": 0.86, "Ba": 0.0, "Gd": 0.0}, "threshold_shift_V": 0.109, "largest_force_left_eV_per_angstrom": 0.118, "dopants": {"Ba": {"effective_coordination_number": 4.72, "oxygen_bond_angstrom": 2.664, "share_of_its_oxygens_on_Si": 0.54, "share_of_its_oxygens_on_Hf": 0.46}, "Gd": {"effective_coordination_number": 5.48, "oxygen_bond_angstrom": 2.315, "share_of_its_oxygens_on_Si": 0.09, "share_of_its_oxygens_on_Hf": 0.82}}, "Si_O_Si_bridges": 43, "oxygens_on_one_Si": 10, "O_O_bonds": 0}, "structure_from_the_learned_potentials": {"cell_angstrom": [10.5, 10.5, 30.0], "elements": "O Si O Si O O O Si O O Si Si O O Si Si O Si O Si O O O O O O Si O O Si Si O Si O O O O O O O O O Si O Si Si Si Si O O O O O O O O Si Si O O O O Si Si O O Si O O O O Si O O Hf O Hf O O O O O O O Hf Hf O Hf O O O O O O O O O O O Hf O Hf O O O Hf Hf O Hf O Hf O O O O Hf O O O O O Hf Hf Hf O Hf O Hf O O O O O Hf Hf O Hf Hf Hf O Hf O Hf O Ba Ba Ba Ba O O O O Ba O O Ba O Gd Gd O O", "tags": "10011010111001110001011000111001110010000001100101111000100010110011111012112111111111122212211122222221211122212221212122211111222121122221112211111111111111111", "positions_angstrom": [[3.614, 0.494, 11.78], [8.084, 5.656, 6.75], [2.458, 1.23, 7.947], [2.015, 0.851, 11.977], [4.109, 6.164, 10.087], [4.621, 7.228, 5.656], [2.481, 3.229, 9.966], [8.967, 0.831, 7.335], [4.149, 7.248, 12.441], [5.921, 8.343, 10.794], [2.901, 3.555, 11.474], [7.81, 8.662, 6.952], [7.625, 8.585, 8.585], [8.437, 6.711, 10.795], [3.191, 6.462, 11.382], [6.69, 9.297, 9.731], [8.011, 5.58, 8.379], [2.859, 3.557, 5.918], [8.404, 7.239, 6.424], [0.166, 10.382, 16.967], [5.014, 1.647, 7.393], [8.415, 10.171, 13.12], [1.353, 0.792, 10.476], [6.356, 9.006, 6.32], [0.539, 3.223, 8.115], [4.599, 8.04, 8.119], [5.862, 2.644, 11.351], [9.301, 4.264, 10.287], [6.809, 7.413, 13.209], [5.016, 5.669, 6.07], [3.93, 6.607, 8.545], [7.469, 10.423, 10.612], [1.224, 7.388, 9.35], [2.593, 5.069, 11.99], [9.648, 1.973, 6.386], [4.716, 5.544, 7.648], [1.388, 10.495, 13.139], [10.43, 6.488, 9.103], [6.643, 5.344, 5.986], [5.637, 10.237, 8.909], [2.336, 6.854, 8.303], [2.965, 3.714, 7.529], [6.07, 1.26, 8.54], [7.086, 3.644, 11.653], [5.626, 8.071, 12.371], [10.417, 3.417, 6.596], [4.815, 8.59, 6.59], [8.647, 0.295, 11.68], [9.85, 0.458, 8.629], [9.855, 9.856, 11.032], [5.925, 1.463, 12.487], [2.097, 2.49, 12.415], [1.843, 7.263, 10.904], [3.967, 4.629, 5.323], [7.546, 1.38, 7.893], [0.984, 8.976, 9.195], [4.695, 0.497, 13.001], [3.644, 0.997, 6.805], [3.87, 9.921, 6.374], [9.304, 4.615, 6.366], [4.504, 3.457, 11.701], [1.226, 3.705, 5.614], [9.011, 5.774, 9.662], [8.774, 3.533, 11.653], [8.76, 9.914, 6.547], [3.258, 1.998, 5.558], [0.276, 10.299, 9.766], [5.283, 9.474, 13.176], [5.872, 2.222, 9.815], [9.01, 1.886, 11.567], [4.126, 0.877, 14.445], [2.073, 2.758, 8.481], [0.004, 2.542, 18.962], [3.222, 9.068, 22.856], [6.791, 6.762, 17.181], [8.488, 5.262, 20.359], [1.47, 7.954, 23.141], [3.06, 5.069, 18.882], [8.62, 7.788, 20.995], [0.151, 5.346, 18.634], [3.056, 2.51, 19.02], [1.446, 2.525, 21.061], [4.934, 4.979, 20.622], [5.538, 6.205, 15.773], [3.077, 1.265, 20.578], [3.227, 6.253, 20.59], [4.938, 2.067, 21.0], [10.221, 0.041, 24.244], [8.469, 4.138, 24.67], [4.968, 4.138, 24.677], [1.419, 5.186, 20.916], [8.472, 1.332, 24.619], [1.472, 9.392, 24.668], [4.911, 7.622, 20.974], [3.181, 7.576, 18.968], [1.535, 7.705, 21.012], [10.22, 9.068, 22.855], [8.469, 9.39, 24.67], [4.97, 6.581, 24.62], [3.222, 5.288, 24.246], [10.217, 1.291, 22.659], [3.222, 0.037, 24.247], [1.467, 6.582, 24.613], [8.443, 2.497, 20.977], [1.466, 1.334, 24.616], [10.122, 1.29, 20.463], [10.19, 6.391, 20.486], [8.439, 5.842, 16.361], [6.72, 0.039, 24.246], [3.223, 3.818, 22.855], [8.468, 2.702, 23.144], [6.268, 5.244, 18.461], [6.716, 3.819, 22.856], [3.222, 1.291, 22.664], [4.971, 9.389, 24.673], [1.434, 3.876, 19.406], [6.715, 6.542, 22.664], [3.609, 10.066, 19.675], [6.718, 9.07, 22.854], [1.265, 0.053, 20.517], [10.22, 6.54, 22.66], [8.469, 7.954, 23.144], [6.719, 5.287, 24.248], [1.722, 8.991, 19.377], [6.488, 10.139, 19.313], [8.406, 9.014, 19.271], [6.812, 7.552, 19.241], [5.044, 8.727, 19.19], [1.473, 4.14, 24.67], [3.221, 6.541, 22.662], [4.974, 1.332, 24.622], [6.416, 2.454, 18.85], [8.472, 6.579, 24.614], [4.806, 3.706, 18.737], [6.687, 6.046, 20.567], [10.221, 3.816, 22.855], [4.97, 7.951, 23.145], [1.472, 2.702, 23.142], [10.221, 5.288, 24.243], [8.551, 0.026, 20.626], [6.829, 1.334, 20.473], [1.63, 9.797, 17.54], [4.969, 2.701, 23.147], [6.719, 1.293, 22.662], [2.319, 2.525, 15.29], [7.333, 9.811, 15.236], [8.539, 3.716, 18.019], [6.921, 4.975, 14.034], [5.108, 8.178, 17.298], [4.206, 3.947, 16.882], [1.759, 6.704, 16.059], [9.672, 10.49, 18.306], [9.524, 7.642, 12.607], [9.201, 4.274, 12.989], [8.102, 8.363, 17.28], [2.423, 9.113, 14.952], [0.406, 1.261, 16.204], [10.249, 7.046, 16.934], [3.629, 6.187, 16.959], [10.336, 7.966, 19.028], [10.271, 9.137, 15.947]]}, "structure_after_r2SCAN": {"cell_angstrom": [10.5, 10.5, 30.0], "elements": "O Si O Si O O O Si O O Si Si O O Si Si O Si O Si O O O O O O Si O O Si Si O Si O O O O O O O O O Si O Si Si Si Si O O O O O O O O Si Si O O O O Si Si O O Si O O O O Si O O Hf O Hf O O O O O O O Hf Hf O Hf O O O O O O O O O O O Hf O Hf O O O Hf Hf O Hf O Hf O O O O Hf O O O O O Hf Hf Hf O Hf O Hf O O O O O Hf Hf O Hf Hf Hf O Hf O Hf O Ba Ba Ba Ba O O O O Ba O O Ba O Gd Gd O O", "tags": "10011010111001110001011000111001110010000001100101111000100010110011111012112111111111122212211122222221211122212221212122211111222121122221112211111111111111111", "positions_angstrom": [[3.578, 0.496, 11.728], [8.084, 5.656, 6.75], [2.458, 1.23, 7.947], [1.987, 0.847, 11.945], [4.104, 6.15, 10.083], [4.621, 7.228, 5.656], [2.498, 3.23, 9.958], [8.967, 0.831, 7.335], [4.14, 7.239, 12.424], [5.931, 8.362, 10.803], [2.893, 3.558, 11.469], [7.81, 8.662, 6.952], [7.625, 8.585, 8.585], [8.443, 6.718, 10.826], [3.178, 6.458, 11.369], [6.695, 9.307, 9.727], [8.011, 5.58, 8.379], [2.859, 3.557, 5.918], [8.404, 7.239, 6.424], [-0.349, 10.084, 16.68], [5.014, 1.647, 7.393], [8.361, 10.188, 13.077], [1.327, 0.797, 10.454], [6.356, 9.006, 6.32], [0.539, 3.223, 8.115], [4.599, 8.04, 8.119], [5.828, 2.614, 11.338], [9.317, 4.278, 10.297], [6.766, 7.474, 13.248], [5.016, 5.669, 6.07], [3.93, 6.607, 8.545], [7.474, 10.461, 10.571], [1.219, 7.389, 9.346], [2.58, 5.068, 11.984], [9.648, 1.973, 6.386], [4.716, 5.544, 7.648], [1.383, 10.515, 13.146], [10.43, 6.488, 9.103], [6.643, 5.344, 5.986], [5.637, 10.237, 8.909], [2.336, 6.854, 8.303], [2.965, 3.714, 7.529], [6.07, 1.26, 8.54], [7.084, 3.582, 11.566], [5.592, 8.096, 12.368], [10.417, 3.417, 6.596], [4.815, 8.59, 6.59], [8.646, 0.312, 11.653], [9.85, 0.458, 8.629], [9.847, 9.847, 11.026], [5.868, 1.451, 12.492], [2.059, 2.485, 12.376], [1.844, 7.273, 10.897], [3.967, 4.629, 5.323], [7.546, 1.38, 7.893], [0.984, 8.976, 9.195], [4.615, 0.502, 12.986], [3.644, 0.997, 6.805], [3.87, 9.921, 6.374], [9.304, 4.615, 6.366], [4.494, 3.465, 11.724], [1.226, 3.705, 5.614], [9.006, 5.789, 9.68], [8.768, 3.525, 11.644], [8.76, 9.914, 6.547], [3.258, 1.998, 5.558], [0.262, 10.288, 9.758], [5.19, 9.478, 13.159], [5.796, 2.204, 9.806], [9.048, 1.888, 11.55], [4.009, 0.861, 14.413], [2.073, 2.758, 8.481], [-0.601, 2.286, 18.7], [2.62, 8.754, 22.563], [6.207, 6.554, 16.888], [7.874, 5.009, 20.027], [0.867, 7.64, 22.848], [2.474, 4.768, 18.635], [8.002, 7.491, 20.713], [-0.407, 5.08, 18.366], [2.471, 2.221, 18.744], [0.86, 2.24, 20.778], [4.348, 4.707, 20.36], [5.001, 5.976, 15.471], [2.48, 0.978, 20.293], [2.635, 5.954, 20.317], [4.336, 1.784, 20.713], [9.618, -0.273, 23.951], [7.867, 3.825, 24.377], [4.366, 3.824, 24.385], [0.817, 4.901, 20.64], [7.869, 1.019, 24.326], [0.87, 9.079, 24.375], [4.331, 7.333, 20.696], [2.595, 7.286, 18.725], [0.939, 7.41, 20.743], [9.617, 8.755, 22.562], [7.866, 9.077, 24.377], [4.367, 6.267, 24.328], [2.619, 4.974, 23.953], [9.615, 0.977, 22.366], [2.62, -0.276, 23.954], [0.864, 6.268, 24.32], [7.849, 2.21, 20.706], [0.864, 1.02, 24.324], [9.534, 1.024, 20.186], [9.589, 6.099, 20.2], [7.86, 5.608, 16.167], [6.118, -0.275, 23.953], [2.62, 3.505, 22.562], [7.866, 2.389, 22.851], [5.608, 5.037, 18.17], [6.114, 3.506, 22.564], [2.619, 0.978, 22.371], [4.368, 9.076, 24.38], [0.849, 3.591, 19.138], [6.112, 6.228, 22.371], [2.999, 9.77, 19.424], [6.115, 8.756, 22.561], [0.663, -0.213, 20.211], [9.617, 6.227, 22.367], [7.866, 7.64, 22.851], [6.116, 4.974, 23.955], [1.137, 8.69, 19.146], [5.872, 9.873, 19.075], [7.823, 8.743, 18.993], [6.216, 7.313, 18.943], [4.445, 8.458, 18.925], [0.87, 3.826, 24.377], [2.619, 6.228, 22.37], [4.371, 1.018, 24.33], [5.838, 2.201, 18.589], [7.869, 6.266, 24.321], [4.223, 3.436, 18.494], [6.079, 5.807, 20.27], [9.619, 3.503, 22.562], [4.368, 7.638, 22.852], [0.869, 2.389, 22.85], [9.618, 4.974, 23.95], [7.971, -0.234, 20.304], [6.234, 1.062, 20.192], [1.059, 9.412, 17.281], [4.367, 2.388, 22.854], [6.116, 0.98, 22.37], [1.882, 2.297, 15.108], [7.154, 9.904, 15.156], [7.936, 3.498, 17.773], [6.638, 4.983, 13.764], [4.47, 7.944, 17.026], [3.646, 3.666, 16.647], [1.256, 6.552, 15.757], [9.104, 10.184, 17.984], [9.476, 7.733, 12.714], [9.103, 4.242, 13.02], [7.514, 8.144, 17.016], [2.383, 8.987, 14.927], [-0.047, 0.982, 15.988], [9.725, 6.808, 16.648], [3.089, 5.905, 16.692], [9.738, 7.686, 18.786], [9.698, 8.889, 15.627]]}, "run_times": ["melt and quench of 2 cells with the learned potential PET-MAD, 64 runs (161 atoms): 1,948 to 7,378 s each on 4 vCPUs (AMD EPYC, Intel Xeon).", "r²SCAN relaxation in VASP, 126 runs (161 atoms): 1,208 to 7,001 s each on 16 vCPUs (AMD EPYC, Intel Xeon).", "HSE06 single point in VASP, 4 runs (161 atoms): 1,937 to 2,268 s each on 16 vCPUs (AMD EPYC)."]}